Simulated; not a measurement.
{"formula": "Ca2Ga3Al", "space_group": "Fmmm", "property": "Bader charges", "method": {"name": "r²SCAN, with Bader's analysis of the density", "program": "our DFT code", "known_error": "In our tests on over 100 crystals, our DFT code's and VASP's mean charges of an element differed by 0.01 e in the median, and by about 0.3 e at most, in perchlorates, where our DFT code's match a calculation with all the electrons."}, "notes": ["A Bader charge is not an oxidation state: in a salt it's usually smaller, and in an alloy it also counts how the atoms share the space.", "Our own script averages the atoms' charges, and gives any maximum of the density on a bond between two like atoms of a non-metal or metalloid to those atoms.", "Electrons between the atoms, as in an electride, count as an atom's unless the density has a maximum there."], "caution": "The crystal's structure or ground state is in some doubt; see the notes after the results.", "structure": {"cell": {"a": 8.718, "b": 8.595, "c": 14.867}, "sites": [["Ca", "8f", 0.25, 0.25, 0.25], ["Ca", "8g", 0.2462, 0, 0], ["Ga", "8i", 0, 0, 0.1658], ["Ga", "16m", 0, 0.2511, 0.4172], ["Al", "8i", 0, 0, 0.3338]], "relaxed_in": "r²SCAN", "starting_structure": "a calculated one from the Alexandria database"}, "values": {"mean_charges_e": {"Ca": 1.4, "Ga": -1.19, "Al": 0.76}, "mean_basin_volumes_Å3": {"Ca": 15.2, "Ga": 30.2, "Al": 18.2}}, "ground_state": {"method": "r²SCAN", "program": "our DFT code", "energy_above_hull_meV_per_atom": 36, "magnetic_order": "none"}, "notes_on_the_results": {"notes": ["The remaining notes are on the crystal's structure and ground state.", "Another structure of this formula, one from Alexandria in space group Cm, lies 18 meV per atom below the crystal."]}, "run_times": {"this_property": ["Our DFT code, r²SCAN single point with Bader charges (12 atoms, 360 k-points): 11 s on 16 vCPUs (AMD EPYC)."]}}